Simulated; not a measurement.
{"material": "amorphous Sc₀.₇Al₀.₃O₀.₉₁N₀.₃₉ on GaN", "family": "amorphous insulators on GaN and silicon carbide", "design": {"channel": "GaN", "host": "Sc", "guest": "Al", "share": 0.3, "nitrogen": 0.3}, "what": "one periodic stack of amorphous Sc₀.₇Al₀.₃O₀.₉₁N₀.₃₉ and GaN(0001), with two interfaces", "formula": "Al16Ga120Sc37H18N143O54", "method": "Quenched from the melt with the learned potential PET-MAD, and partly relaxed in r²SCAN with the channel's inner planes held. The barriers use this stack's line-up, HSE06 edges for the channel, and dielectric-dependent PBE0 edges for the vibrating glass. The channel is two mirrored halves, whose backs are capped with hydrogen and face each other across a gap.", "check_against_measurements": {"summary": "Barriers for holes were compared with 18 photoemission values from three groups, mostly of simple oxides on GaN. A change of insulator within one group's values was 0.63 eV off, against 1.03 eV for predicting no change, but among the metal oxides alone it was hardly better than predicting no change. Barriers for electrons failed the same check (1.6 eV off, no better than no change), and oxynitrides, the interface's own dipole and the other properties are unchecked.", "properties": {"barrier for holes": {"bar": "missed, with an error in a change of 0.63 eV, where 0.5 was allowed and predicting no change gives 1.03", "least_change_taken_as_resolved": "0.65 eV"}}, "failed": {"barrier for electrons": "an error in a change of 1.63 eV, against a bar of 0.50 and 1.60 for predicting no change"}}, "known_limit": "Against 12 measured cases on GaN and SiC, ten of this method's conduction edges were within about 0.8 eV, as often high as low. MgO's was about 3 eV too low, and that of an oxide of Al and Ti 1.5 eV too high. So a change in the barrier for electrons between insulators was no better than predicting none.", "caveats": ["By our own rule, a cell is partly crystallised if its cations' strongest Bragg peak is over half a perfect crystal's. Glassy ones have 0.15 to 0.4 of it, and some lie between.", "The hybrid's gaps of these glasses can miss those of real films by about 2 eV either way. Silica's is 9.9 eV against a measured 8.9 (Afanas'ev and Stesmans, 2000), and MgO's barriers on GaN are 2.3 eV for holes and 0.1 for electrons, against a measured 1.2 and 2.8 (Supardan and colleagues, 2019)."], "quench_ps": 13.8, "partly_crystallised": false, "strongest_bragg_peak_of_the_cations": 0.4, "barriers_ev": {"electrons": 1.035, "holes": 0.185}, "r2scan_gap_at_one_k_point_ev": 2.274, "largest_force_left_ev_angstrom": 0.111, "structure_from_learned_potential": {"lattice_angstrom": [[9.567, 5.524, 0.0], [-9.567, 5.524, 0.0], [0.0, 0.0, 45.817]], "sites_fractional": [["Ga", 0.9956, 0.4952, 0.6165], ["Ga", 0.1643, 0.8286, 0.6133], ["Ga", 0.9987, 0.9971, 0.6107], ["Ga", 0.1648, 0.3303, 0.6118], ["Ga", 0.3292, 0.6638, 0.6127], ["Ga", 0.3343, 0.1621, 0.6113], ["Ga", 0.4992, 0.4955, 0.611], ["Ga", 0.6636, 0.8305, 0.6097], ["Ga", 0.496, 0.9941, 0.6141], ["Ga", 0.6682, 0.3291, 0.6131], ["Ga", 0.8295, 0.6591, 0.6108], ["Ga", 0.8317, 0.1644, 0.6123], ["N", 0.162, 0.6606, 0.5993], ["N", 0.3303, 0.9937, 0.5985], ["N", 0.1674, 0.165, 0.5983], ["N", 0.3316, 0.4978, 0.5988], ["N", 0.4953, 0.8288, 0.5981], ["N", 0.5021, 0.3305, 0.5982], ["N", 0.6638, 0.6632, 0.5973], ["N", 0.8312, 0.9985, 0.5975], ["N", 0.6633, 0.1611, 0.5989], ["N", 0.8328, 0.4931, 0.5981], ["N", 0.9995, 0.8299, 0.5982], ["N", 0.9987, 0.3322, 0.5993], ["Ga", 0.1653, 0.6653, 0.5565], ["Ga", 0.3328, 0.9985, 0.556], ["Ga", 0.1671, 0.1667, 0.5555], ["Ga", 0.3331, 0.5002, 0.5558], ["Ga", 0.4988, 0.833, 0.5556], ["Ga", 0.5011, 0.333, 0.5556], ["Ga", 0.6666, 0.6662, 0.555], ["Ga", 0.8332, 0.0004, 0.5552], ["Ga", 0.666, 0.166, 0.5562], ["Ga", 0.8337, 0.4984, 0.5559], ["Ga", 0.0006, 0.8329, 0.5557], ["Ga", 0.9996, 0.3341, 0.5563], ["N", 0.0, 0.5, 0.5417], ["N", 0.1667, 0.8333, 0.5417], ["N", 0.0, 0.0, 0.5417], ["N", 0.1667, 0.3333, 0.5417], ["N", 0.3333, 0.6667, 0.5417], ["N", 0.3333, 0.1667, 0.5417], ["N", 0.5, 0.5, 0.5417], ["N", 0.6667, 0.8333, 0.5417], ["N", 0.5, 0.0, 0.5417], ["N", 0.6667, 0.3333, 0.5417], ["N", 0.8333, 0.6667, 0.5417], ["N", 0.8333, 0.1667, 0.5417], ["Ga", 0.0, 0.5, 0.499], ["Ga", 0.1667, 0.8333, 0.499], ["Ga", 0.0, 0.0, 0.499], ["Ga", 0.1667, 0.3333, 0.499], ["Ga", 0.3333, 0.6667, 0.499], ["Ga", 0.3333, 0.1667, 0.499], ["Ga", 0.5, 0.5, 0.499], ["Ga", 0.6667, 0.8333, 0.499], ["Ga", 0.5, 0.0, 0.499], ["Ga", 0.6667, 0.3333, 0.499], ["Ga", 0.8333, 0.6667, 0.499], ["Ga", 0.8333, 0.1667, 0.499], ["N", 0.1667, 0.6667, 0.485], ["N", 0.3333, 1.0, 0.485], ["N", 0.1667, 0.1667, 0.485], ["N", 0.3333, 0.5, 0.485], ["N", 0.5, 0.8333, 0.485], ["N", 0.5, 0.3333, 0.485], ["N", 0.6667, 0.6667, 0.485], ["N", 0.8333, 1.0, 0.485], ["N", 0.6667, 0.1667, 0.485], ["N", 0.8333, 0.5, 0.485], ["N", 0.0, 0.8333, 0.485], ["N", 1.0, 0.3333, 0.485], ["Ga", 0.1667, 0.6667, 0.4423], ["Ga", 0.3333, 1.0, 0.4423], ["Ga", 0.1667, 0.1667, 0.4423], ["Ga", 0.3333, 0.5, 0.4423], ["Ga", 0.5, 0.8333, 0.4423], ["Ga", 0.5, 0.3333, 0.4423], ["Ga", 0.6667, 0.6667, 0.4423], ["Ga", 0.8333, 1.0, 0.4423], ["Ga", 0.6667, 0.1667, 0.4423], ["Ga", 0.8333, 0.5, 0.4423], ["Ga", 0.0, 0.8333, 0.4423], ["Ga", 1.0, 0.3333, 0.4423], ["N", 0.0, 0.5, 0.4284], ["N", 0.1667, 0.8333, 0.4284], ["N", 0.0, 0.0, 0.4284], ["N", 0.1667, 0.3333, 0.4284], ["N", 0.3333, 0.6667, 0.4284], ["N", 0.3333, 0.1667, 0.4284], ["N", 0.5, 0.5, 0.4284], ["N", 0.6667, 0.8333, 0.4284], ["N", 0.5, 0.0, 0.4284], ["N", 0.6667, 0.3333, 0.4284], ["N", 0.8333, 0.6667, 0.4284], ["N", 0.8333, 0.1667, 0.4284], ["Ga", 0.0, 0.5, 0.3856], ["Ga", 0.1667, 0.8333, 0.3856], ["Ga", 0.0, 0.0, 0.3856], ["Ga", 0.1667, 0.3333, 0.3856], ["Ga", 0.3333, 0.6667, 0.3856], ["Ga", 0.3333, 0.1667, 0.3856], ["Ga", 0.5, 0.5, 0.3856], ["Ga", 0.6667, 0.8333, 0.3856], ["Ga", 0.5, 0.0, 0.3856], ["Ga", 0.6667, 0.3333, 0.3856], ["Ga", 0.8333, 0.6667, 0.3856], ["Ga", 0.8333, 0.1667, 0.3856], ["N", 0.1667, 0.6667, 0.3717], ["N", 0.3333, 1.0, 0.3717], ["N", 0.1667, 0.1667, 0.3717], ["N", 0.3333, 0.5, 0.3717], ["N", 0.5, 0.8333, 0.3717], ["N", 0.5, 0.3333, 0.3717], ["N", 0.6667, 0.6667, 0.3717], ["N", 0.8333, 1.0, 0.3717], ["N", 0.6667, 0.1667, 0.3717], ["N", 0.8333, 0.5, 0.3717], ["N", 0.0, 0.8333, 0.3717], ["N", 1.0, 0.3333, 0.3717], ["H", 0.3333, 1.0, 0.3494], ["H", 0.1667, 0.1667, 0.3494], ["H", 0.3333, 0.5, 0.3494], ["H", 0.5, 0.8333, 0.3494], ["H", 0.6667, 0.6667, 0.3494], ["H", 0.6667, 0.1667, 0.3494], ["H", 0.8333, 0.5, 0.3494], ["H", 0.0, 0.8333, 0.3494], ["H", 1.0, 0.3333, 0.3494], ["Ga", 0.9997, 0.5041, 0.9987], ["Ga", 0.1662, 0.8369, 0.002], ["Ga", 0.0024, 0.0044, 0.0024], ["Ga", 0.1652, 0.3409, 0.0005], ["Ga", 0.338, 0.6759, 0.0009], ["Ga", 0.3313, 0.1764, 0.9979], ["Ga", 0.4919, 0.5001, 0.9985], ["Ga", 0.6675, 0.8322, 0.0025], ["Ga", 0.5039, 0.0091, 0.9985], ["Ga", 0.6646, 0.337, 0.997], ["Ga", 0.831, 0.6675, 0.0021], ["Ga", 0.8322, 0.1729, 0.9987], ["N", 0.168, 0.6695, 0.0134], ["N", 0.3343, 0.0077, 0.0126], ["N", 0.1684, 0.1748, 0.0151], ["N", 0.3325, 0.5077, 0.0144], ["N", 0.5028, 0.8409, 0.0139], ["N", 0.4989, 0.3377, 0.0132], ["N", 0.6604, 0.664, 0.015], ["N", 0.8311, 0.0044, 0.0137], ["N", 0.6676, 0.1727, 0.0134], ["N", 0.8329, 0.4998, 0.0138], ["N", 0.0002, 0.8352, 0.0156], ["N", 0.9964, 0.3371, 0.0136], ["Ga", 0.1664, 0.6661, 0.0567], ["Ga", 0.3343, 0.0022, 0.0561], ["Ga", 0.1682, 0.1682, 0.057], ["Ga", 0.3339, 0.5007, 0.0568], ["Ga", 0.5002, 0.8346, 0.0569], ["Ga", 0.5003, 0.3339, 0.0559], ["Ga", 0.6653, 0.6653, 0.0572], ["Ga", 0.8332, 0.0013, 0.0568], ["Ga", 0.6672, 0.168, 0.056], ["Ga", 0.8329, 0.4987, 0.0563], ["Ga", 0.9999, 0.8333, 0.0576], ["Ga", 0.9993, 0.3336, 0.0564], ["N", 0.0, 0.5, 0.0707], ["N", 0.1667, 0.8333, 0.0707], ["N", 0.0, 0.0, 0.0707], ["N", 0.1667, 0.3333, 0.0707], ["N", 0.3333, 0.6667, 0.0707], ["N", 0.3333, 0.1667, 0.0707], ["N", 0.5, 0.5, 0.0707], ["N", 0.6667, 0.8333, 0.0707], ["N", 0.5, 0.0, 0.0707], ["N", 0.6667, 0.3333, 0.0707], ["N", 0.8333, 0.6667, 0.0707], ["N", 0.8333, 0.1667, 0.0707], ["Ga", 0.0, 0.5, 0.1134], ["Ga", 0.1667, 0.8333, 0.1134], ["Ga", 0.0, 0.0, 0.1134], ["Ga", 0.1667, 0.3333, 0.1134], ["Ga", 0.3333, 0.6667, 0.1134], ["Ga", 0.3333, 0.1667, 0.1134], ["Ga", 0.5, 0.5, 0.1134], ["Ga", 0.6667, 0.8333, 0.1134], ["Ga", 0.5, 0.0, 0.1134], ["Ga", 0.6667, 0.3333, 0.1134], ["Ga", 0.8333, 0.6667, 0.1134], ["Ga", 0.8333, 0.1667, 0.1134], ["N", 0.1667, 0.6667, 0.1273], ["N", 0.3333, 1.0, 0.1273], ["N", 0.1667, 0.1667, 0.1273], ["N", 0.3333, 0.5, 0.1273], ["N", 0.5, 0.8333, 0.1273], ["N", 0.5, 0.3333, 0.1273], ["N", 0.6667, 0.6667, 0.1273], ["N", 0.8333, 1.0, 0.1273], ["N", 0.6667, 0.1667, 0.1273], ["N", 0.8333, 0.5, 0.1273], ["N", 0.0, 0.8333, 0.1273], ["N", 1.0, 0.3333, 0.1273], ["Ga", 0.1667, 0.6667, 0.1701], ["Ga", 0.3333, 1.0, 0.1701], ["Ga", 0.1667, 0.1667, 0.1701], ["Ga", 0.3333, 0.5, 0.1701], ["Ga", 0.5, 0.8333, 0.1701], ["Ga", 0.5, 0.3333, 0.1701], ["Ga", 0.6667, 0.6667, 0.1701], ["Ga", 0.8333, 1.0, 0.1701], ["Ga", 0.6667, 0.1667, 0.1701], ["Ga", 0.8333, 0.5, 0.1701], ["Ga", 0.0, 0.8333, 0.1701], ["Ga", 1.0, 0.3333, 0.1701], ["N", 0.0, 0.5, 0.184], ["N", 0.1667, 0.8333, 0.184], ["N", 0.0, 0.0, 0.184], ["N", 0.1667, 0.3333, 0.184], ["N", 0.3333, 0.6667, 0.184], ["N", 0.3333, 0.1667, 0.184], ["N", 0.5, 0.5, 0.184], ["N", 0.6667, 0.8333, 0.184], ["N", 0.5, 0.0, 0.184], ["N", 0.6667, 0.3333, 0.184], ["N", 0.8333, 0.6667, 0.184], ["N", 0.8333, 0.1667, 0.184], ["Ga", 0.0, 0.5, 0.2267], ["Ga", 0.1667, 0.8333, 0.2267], ["Ga", 0.0, 0.0, 0.2267], ["Ga", 0.1667, 0.3333, 0.2267], ["Ga", 0.3333, 0.6667, 0.2267], ["Ga", 0.3333, 0.1667, 0.2267], ["Ga", 0.5, 0.5, 0.2267], ["Ga", 0.6667, 0.8333, 0.2267], ["Ga", 0.5, 0.0, 0.2267], ["Ga", 0.6667, 0.3333, 0.2267], ["Ga", 0.8333, 0.6667, 0.2267], ["Ga", 0.8333, 0.1667, 0.2267], ["N", 0.1667, 0.6667, 0.2407], ["N", 0.3333, 1.0, 0.2407], ["N", 0.1667, 0.1667, 0.2407], ["N", 0.3333, 0.5, 0.2407], ["N", 0.5, 0.8333, 0.2407], ["N", 0.5, 0.3333, 0.2407], ["N", 0.6667, 0.6667, 0.2407], ["N", 0.8333, 1.0, 0.2407], ["N", 0.6667, 0.1667, 0.2407], ["N", 0.8333, 0.5, 0.2407], ["N", 0.0, 0.8333, 0.2407], ["N", 1.0, 0.3333, 0.2407], ["H", 0.3333, 1.0, 0.263], ["H", 0.1667, 0.1667, 0.263], ["H", 0.3333, 0.5, 0.263], ["H", 0.5, 0.8333, 0.263], ["H", 0.6667, 0.6667, 0.263], ["H", 0.6667, 0.1667, 0.263], ["H", 0.8333, 0.5, 0.263], ["H", 0.0, 0.8333, 0.263], ["H", 1.0, 0.3333, 0.263], ["O", 0.8333, 0.164, 0.6535], ["Al", 0.1525, 0.1849, 0.9479], ["Sc", 0.5393, 0.0159, 0.7351], ["N", 0.057, 0.5629, 0.8523], ["O", 0.882, 0.884, 0.9114], ["Sc", 0.323, 0.8297, 0.6792], ["O", 0.3396, 0.4763, 0.6983], ["Sc", 0.3365, 0.0107, 0.9433], ["O", 0.1663, 0.6245, 0.7756], ["O", 0.6588, 0.8122, 0.9596], ["O", 0.6259, 0.0123, 0.8155], ["N", 0.2075, 0.5342, 0.9123], ["O", 0.8725, 0.063, 0.8594], ["O", 0.4777, 0.4418, 0.8604], ["N", 0.221, 0.8372, 0.8162], ["O", 0.69, 0.9469, 0.7524], ["N", 0.8217, 0.6708, 0.9618], ["O", 0.1167, 0.3326, 0.8645], ["Al", 0.6577, 0.645, 0.9459], ["O", 0.4909, 0.4856, 0.652], ["Sc", 0.8515, 0.0109, 0.9386], ["O", 0.9773, 0.9946, 0.6505], ["O", 0.8396, 0.9775, 0.7016], ["Sc", 0.2163, 0.6494, 0.8198], ["Sc", 0.7584, 0.6801, 0.7844], ["O", 0.0358, 0.1675, 0.9166], ["Al", 0.983, 0.6628, 0.6678], ["Sc", 0.8274, 0.8167, 0.6695], ["Al", 0.4993, 0.3447, 0.9406], ["N", 0.9866, 0.4959, 0.6589], ["O", 0.4715, 0.3, 0.702], ["N", 0.8222, 0.6461, 0.6513], ["Sc", 0.3183, 0.2946, 0.6763], ["Sc", 0.7068, 0.3417, 0.7462], ["Al", 0.5324, 0.859, 0.9455], ["O", 0.1455, 0.9428, 0.7493], ["Sc", 0.3342, 0.6814, 0.7485], ["Sc", 0.4914, 0.3065, 0.7943], ["O", 0.501, 0.6426, 0.7444], ["N", 0.3248, 0.1899, 0.9543], ["N", 0.489, 0.9814, 0.6552], ["Sc", 0.998, 0.1588, 0.6756], ["O", 0.1693, 0.8346, 0.9602], ["N", 0.5188, 0.1625, 0.7601], ["N", 0.493, 0.1785, 0.8287], ["Al", 0.1865, 0.5188, 0.8722], ["O", 0.9833, 0.8621, 0.8632], ["O", 0.95, 0.6107, 0.7517], ["Sc", 0.096, 0.774, 0.775], ["O", 0.4409, 0.8615, 0.7719], ["O", 0.2998, 0.9473, 0.9035], ["Sc", 0.866, 0.1507, 0.7363], ["N", 0.1702, 0.3538, 0.9595], ["Sc", 0.0758, 0.0335, 0.7902], ["O", 0.154, 0.1397, 0.701], ["Al", 0.8357, 0.3383, 0.6832], ["O", 0.3972, 0.4226, 0.807], ["O", 0.3594, 0.3223, 0.7544], ["Sc", 0.9876, 0.8292, 0.9426], ["O", 0.6712, 0.4653, 0.7764], ["Sc", 0.015, 0.9673, 0.7232], ["Sc", 0.3373, 0.1341, 0.7396], ["Al", 0.3157, 0.5157, 0.9436], ["O", 0.2051, 0.6422, 0.713], ["N", 0.3331, 0.599, 0.8453], ["O", 0.6727, 0.3206, 0.6551], ["Sc", 0.9659, 0.2383, 0.8355], ["Sc", 0.4906, 0.6508, 0.674], ["O", 0.1533, 0.7988, 0.6545], ["Sc", 0.1543, 0.678, 0.9299], ["O", 0.6573, 0.8235, 0.6508], ["O", 0.6539, 0.9495, 0.9157], ["N", 0.6518, 0.332, 0.9555], ["N", 0.9541, 0.7973, 0.8002], ["Al", 0.2496, 0.3462, 0.7828], ["O", 0.8003, 0.7558, 0.7428], ["Al", 0.3822, 0.4676, 0.7346], ["Sc", 0.8266, 0.51, 0.934], ["Sc", 0.0338, 0.7535, 0.8389], ["O", 0.8347, 0.1796, 0.956], ["O", 0.8657, 0.3082, 0.7594], ["O", 0.1605, 0.3226, 0.6533], ["Sc", 0.8009, 0.7189, 0.8833], ["O", 0.2881, 0.1173, 0.7877], ["Sc", 0.5005, 0.1538, 0.6776], ["Al", 0.6392, 0.154, 0.8378], ["O", 0.8133, 0.2919, 0.8408], ["Al", 0.6081, 0.8918, 0.7881], ["O", 0.5266, 0.8287, 0.7046], ["O", 0.5084, 0.2691, 0.9025], ["Al", 0.8595, 0.644, 0.7243], ["N", 0.5099, 0.0038, 0.9568], ["O", 0.9685, 0.7744, 0.6983], ["O", 0.3551, 0.1691, 0.6512], ["Sc", 0.5129, 0.6148, 0.8368], ["O", 0.6285, 0.7508, 0.8006], ["N", 0.7923, 0.4696, 0.7068], ["Sc", 0.671, 0.9451, 0.8723], ["O", 0.3674, 0.6952, 0.9571], ["O", 0.375, 0.9946, 0.7095], ["Al", 0.6583, 0.7894, 0.7276], ["Al", 0.8763, 0.4361, 0.8672], ["O", 0.6574, 0.7581, 0.8649], ["O", 0.7692, 0.5179, 0.8622], ["Sc", 0.2764, 0.3188, 0.8455], ["Sc", 0.1512, 0.4831, 0.6804], ["O", 0.01, 0.5162, 0.9571], ["Sc", 0.6585, 0.483, 0.6763], ["O", 0.2313, 0.1412, 0.8665], ["N", 0.0122, 0.0142, 0.962], ["N", 0.4783, 0.503, 0.9554], ["Sc", 0.6793, 0.1893, 0.929], ["O", 0.2354, 0.4584, 0.7555], ["O", 0.581, 0.069, 0.8723], ["N", 0.1127, 0.2296, 0.8082], ["O", 0.9892, 0.0763, 0.7552], ["N", 0.6725, 0.5585, 0.9126], ["Sc", 0.0283, 0.0476, 0.8802], ["Sc", 0.0153, 0.3514, 0.9293], ["Sc", 0.3971, 0.0114, 0.7999], ["Sc", 0.0333, 0.4799, 0.7432], ["N", 0.8476, 0.3583, 0.9056], ["O", 0.994, 0.6874, 0.9136], ["O", 0.325, 0.6585, 0.6548], ["N", 0.6873, 0.16, 0.706], ["Sc", 0.3955, 0.0999, 0.8738], ["Al", 0.6017, 0.4339, 0.8824], ["O", 0.6598, 0.6709, 0.6967], ["Sc", 0.6648, 0.9978, 0.6752], ["N", 0.9889, 0.321, 0.7051]]}, "structure_after_r2scan": {"lattice_angstrom": [[9.567, 5.524, 0.0], [-9.567, 5.524, 0.0], [0.0, 0.0, 45.817]], "sites_fractional": [["Ga", 0.9954, 0.4943, 0.6167], ["Ga", 0.1638, 0.8273, 0.6133], ["Ga", 0.9982, 0.9961, 0.6108], ["Ga", 0.1648, 0.3292, 0.6121], ["Ga", 0.3291, 0.663, 0.6129], ["Ga", 0.3344, 0.1613, 0.6118], ["Ga", 0.4989, 0.4946, 0.6113], ["Ga", 0.6632, 0.8295, 0.61], ["Ga", 0.4958, 0.9929, 0.6145], ["Ga", 0.668, 0.3282, 0.6134], ["Ga", 0.8288, 0.658, 0.6109], ["Ga", 0.8314, 0.1633, 0.6126], ["N", 0.1621, 0.6597, 0.5994], ["N", 0.33, 0.9927, 0.5988], ["N", 0.1675, 0.1642, 0.5985], ["N", 0.3314, 0.4968, 0.599], ["N", 0.4951, 0.8277, 0.5983], ["N", 0.5021, 0.3297, 0.5984], ["N", 0.6632, 0.6624, 0.5974], ["N", 0.8306, 0.9975, 0.5976], ["N", 0.6633, 0.1605, 0.5991], ["N", 0.8324, 0.492, 0.5982], ["N", 0.9992, 0.8291, 0.5982], ["N", 0.9986, 0.3309, 0.5995], ["Ga", 0.1654, 0.6652, 0.5565], ["Ga", 0.3329, 0.9984, 0.5561], ["Ga", 0.1672, 0.1667, 0.5557], ["Ga", 0.3331, 0.5001, 0.5559], ["Ga", 0.4988, 0.8329, 0.5558], ["Ga", 0.5011, 0.333, 0.5558], ["Ga", 0.6664, 0.6661, 0.5552], ["Ga", 0.833, 0.0003, 0.5553], ["Ga", 0.6659, 0.1658, 0.5563], ["Ga", 0.8336, 0.4982, 0.556], ["Ga", 0.0005, 0.8327, 0.5557], ["Ga", 0.9996, 0.334, 0.5565], ["N", 0.0, 0.5, 0.5417], ["N", 0.1667, 0.8333, 0.5417], ["N", 0.0, 0.0, 0.5417], ["N", 0.1667, 0.3333, 0.5417], ["N", 0.3333, 0.6667, 0.5417], ["N", 0.3333, 0.1667, 0.5417], ["N", 0.5, 0.5, 0.5417], ["N", 0.6667, 0.8333, 0.5417], ["N", 0.5, 0.0, 0.5417], ["N", 0.6667, 0.3333, 0.5417], ["N", 0.8333, 0.6667, 0.5417], ["N", 0.8333, 0.1667, 0.5417], ["Ga", 0.0, 0.5, 0.499], ["Ga", 0.1667, 0.8333, 0.499], ["Ga", 0.0, 0.0, 0.499], ["Ga", 0.1667, 0.3333, 0.499], ["Ga", 0.3333, 0.6667, 0.499], ["Ga", 0.3333, 0.1667, 0.499], ["Ga", 0.5, 0.5, 0.499], ["Ga", 0.6667, 0.8333, 0.499], ["Ga", 0.5, 0.0, 0.499], ["Ga", 0.6667, 0.3333, 0.499], ["Ga", 0.8333, 0.6667, 0.499], ["Ga", 0.8333, 0.1667, 0.499], ["N", 0.1667, 0.6667, 0.485], ["N", 0.3333, 1.0, 0.485], ["N", 0.1667, 0.1667, 0.485], ["N", 0.3333, 0.5, 0.485], ["N", 0.5, 0.8333, 0.485], ["N", 0.5, 0.3333, 0.485], ["N", 0.6667, 0.6667, 0.485], ["N", 0.8333, 1.0, 0.485], ["N", 0.6667, 0.1667, 0.485], ["N", 0.8333, 0.5, 0.485], ["N", 0.0, 0.8333, 0.485], ["N", 1.0, 0.3333, 0.485], ["Ga", 0.1667, 0.6667, 0.4423], ["Ga", 0.3333, 1.0, 0.4423], ["Ga", 0.1667, 0.1667, 0.4423], ["Ga", 0.3333, 0.5, 0.4423], ["Ga", 0.5, 0.8333, 0.4423], ["Ga", 0.5, 0.3333, 0.4423], ["Ga", 0.6667, 0.6667, 0.4423], ["Ga", 0.8333, 1.0, 0.4423], ["Ga", 0.6667, 0.1667, 0.4423], ["Ga", 0.8333, 0.5, 0.4423], ["Ga", 0.0, 0.8333, 0.4423], ["Ga", 1.0, 0.3333, 0.4423], ["N", 0.0, 0.5, 0.4284], ["N", 0.1667, 0.8333, 0.4284], ["N", 0.0, 0.0, 0.4284], ["N", 0.1667, 0.3333, 0.4284], ["N", 0.3333, 0.6667, 0.4284], ["N", 0.3333, 0.1667, 0.4284], ["N", 0.5, 0.5, 0.4284], ["N", 0.6667, 0.8333, 0.4284], ["N", 0.5, 0.0, 0.4284], ["N", 0.6667, 0.3333, 0.4284], ["N", 0.8333, 0.6667, 0.4284], ["N", 0.8333, 0.1667, 0.4284], ["Ga", 0.0, 0.5, 0.3856], ["Ga", 0.1667, 0.8333, 0.3856], ["Ga", 0.0, 0.0, 0.3856], ["Ga", 0.1667, 0.3333, 0.3856], ["Ga", 0.3333, 0.6667, 0.3856], ["Ga", 0.3333, 0.1667, 0.3856], ["Ga", 0.5, 0.5, 0.3856], ["Ga", 0.6667, 0.8333, 0.3856], ["Ga", 0.5, 0.0, 0.3856], ["Ga", 0.6667, 0.3333, 0.3856], ["Ga", 0.8333, 0.6667, 0.3856], ["Ga", 0.8333, 0.1667, 0.3856], ["N", 0.1667, 0.6667, 0.3717], ["N", 0.3333, 1.0, 0.3717], ["N", 0.1667, 0.1667, 0.3717], ["N", 0.3333, 0.5, 0.3717], ["N", 0.5, 0.8333, 0.3717], ["N", 0.5, 0.3333, 0.3717], ["N", 0.6667, 0.6667, 0.3717], ["N", 0.8333, 1.0, 0.3717], ["N", 0.6667, 0.1667, 0.3717], ["N", 0.8333, 0.5, 0.3717], ["N", 0.0, 0.8333, 0.3717], ["N", 1.0, 0.3333, 0.3717], ["H", 0.3333, 1.0, 0.3494], ["H", 0.1667, 0.1667, 0.3494], ["H", 0.3333, 0.5, 0.3494], ["H", 0.5, 0.8333, 0.3494], ["H", 0.6667, 0.6667, 0.3494], ["H", 0.6667, 0.1667, 0.3494], ["H", 0.8333, 0.5, 0.3494], ["H", 0.0, 0.8333, 0.3494], ["H", 1.0, 0.3333, 0.3494], ["Ga", 0.002, 0.5043, 0.9987], ["Ga", 0.1691, 0.8379, 0.0019], ["Ga", 0.0046, 0.0048, 0.002], ["Ga", 0.1679, 0.342, 0.0004], ["Ga", 0.3411, 0.6767, 0.0007], ["Ga", 0.3336, 0.1774, 0.9981], ["Ga", 0.4951, 0.5009, 0.9984], ["Ga", 0.6703, 0.833, 0.0023], ["Ga", 0.5073, 0.0095, 0.9981], ["Ga", 0.6677, 0.3371, 0.9963], ["Ga", 0.8344, 0.6684, 0.0017], ["Ga", 0.8345, 0.1736, 0.9979], ["N", 0.1708, 0.6703, 0.0132], ["N", 0.3375, 0.0085, 0.0126], ["N", 0.1705, 0.1756, 0.015], ["N", 0.3357, 0.5088, 0.0144], ["N", 0.5056, 0.8414, 0.0139], ["N", 0.5022, 0.3387, 0.013], ["N", 0.6636, 0.665, 0.0148], ["N", 0.8336, 0.0054, 0.0134], ["N", 0.6706, 0.1735, 0.0131], ["N", 0.8353, 0.5002, 0.0136], ["N", 0.0031, 0.8361, 0.0155], ["N", 0.9985, 0.3372, 0.0135], ["Ga", 0.1667, 0.6662, 0.0565], ["Ga", 0.3348, 0.0024, 0.0559], ["Ga", 0.1683, 0.1683, 0.0569], ["Ga", 0.3342, 0.5009, 0.0567], ["Ga", 0.5006, 0.8348, 0.0567], ["Ga", 0.5008, 0.3341, 0.0557], ["Ga", 0.6655, 0.6654, 0.057], ["Ga", 0.8335, 0.0017, 0.0565], ["Ga", 0.6676, 0.1682, 0.0557], ["Ga", 0.833, 0.4987, 0.056], ["Ga", 0.0002, 0.8334, 0.0574], ["Ga", 0.9993, 0.3335, 0.0562], ["N", 0.0, 0.5, 0.0707], ["N", 0.1667, 0.8333, 0.0707], ["N", 0.0, 0.0, 0.0707], ["N", 0.1667, 0.3333, 0.0707], ["N", 0.3333, 0.6667, 0.0707], ["N", 0.3333, 0.1667, 0.0707], ["N", 0.5, 0.5, 0.0707], ["N", 0.6667, 0.8333, 0.0707], ["N", 0.5, 0.0, 0.0707], ["N", 0.6667, 0.3333, 0.0707], ["N", 0.8333, 0.6667, 0.0707], ["N", 0.8333, 0.1667, 0.0707], ["Ga", 0.0, 0.5, 0.1134], ["Ga", 0.1667, 0.8333, 0.1134], ["Ga", 0.0, 0.0, 0.1134], ["Ga", 0.1667, 0.3333, 0.1134], ["Ga", 0.3333, 0.6667, 0.1134], ["Ga", 0.3333, 0.1667, 0.1134], ["Ga", 0.5, 0.5, 0.1134], ["Ga", 0.6667, 0.8333, 0.1134], ["Ga", 0.5, 0.0, 0.1134], ["Ga", 0.6667, 0.3333, 0.1134], ["Ga", 0.8333, 0.6667, 0.1134], ["Ga", 0.8333, 0.1667, 0.1134], ["N", 0.1667, 0.6667, 0.1273], ["N", 0.3333, 1.0, 0.1273], ["N", 0.1667, 0.1667, 0.1273], ["N", 0.3333, 0.5, 0.1273], ["N", 0.5, 0.8333, 0.1273], ["N", 0.5, 0.3333, 0.1273], ["N", 0.6667, 0.6667, 0.1273], ["N", 0.8333, 1.0, 0.1273], ["N", 0.6667, 0.1667, 0.1273], ["N", 0.8333, 0.5, 0.1273], ["N", 0.0, 0.8333, 0.1273], ["N", 1.0, 0.3333, 0.1273], ["Ga", 0.1667, 0.6667, 0.1701], ["Ga", 0.3333, 1.0, 0.1701], ["Ga", 0.1667, 0.1667, 0.1701], ["Ga", 0.3333, 0.5, 0.1701], ["Ga", 0.5, 0.8333, 0.1701], ["Ga", 0.5, 0.3333, 0.1701], ["Ga", 0.6667, 0.6667, 0.1701], ["Ga", 0.8333, 1.0, 0.1701], ["Ga", 0.6667, 0.1667, 0.1701], ["Ga", 0.8333, 0.5, 0.1701], ["Ga", 0.0, 0.8333, 0.1701], ["Ga", 1.0, 0.3333, 0.1701], ["N", 0.0, 0.5, 0.184], ["N", 0.1667, 0.8333, 0.184], ["N", 0.0, 0.0, 0.184], ["N", 0.1667, 0.3333, 0.184], ["N", 0.3333, 0.6667, 0.184], ["N", 0.3333, 0.1667, 0.184], ["N", 0.5, 0.5, 0.184], ["N", 0.6667, 0.8333, 0.184], ["N", 0.5, 0.0, 0.184], ["N", 0.6667, 0.3333, 0.184], ["N", 0.8333, 0.6667, 0.184], ["N", 0.8333, 0.1667, 0.184], ["Ga", 0.0, 0.5, 0.2267], ["Ga", 0.1667, 0.8333, 0.2267], ["Ga", 0.0, 0.0, 0.2267], ["Ga", 0.1667, 0.3333, 0.2267], ["Ga", 0.3333, 0.6667, 0.2267], ["Ga", 0.3333, 0.1667, 0.2267], ["Ga", 0.5, 0.5, 0.2267], ["Ga", 0.6667, 0.8333, 0.2267], ["Ga", 0.5, 0.0, 0.2267], ["Ga", 0.6667, 0.3333, 0.2267], ["Ga", 0.8333, 0.6667, 0.2267], ["Ga", 0.8333, 0.1667, 0.2267], ["N", 0.1667, 0.6667, 0.2407], ["N", 0.3333, 1.0, 0.2407], ["N", 0.1667, 0.1667, 0.2407], ["N", 0.3333, 0.5, 0.2407], ["N", 0.5, 0.8333, 0.2407], ["N", 0.5, 0.3333, 0.2407], ["N", 0.6667, 0.6667, 0.2407], ["N", 0.8333, 1.0, 0.2407], ["N", 0.6667, 0.1667, 0.2407], ["N", 0.8333, 0.5, 0.2407], ["N", 0.0, 0.8333, 0.2407], ["N", 1.0, 0.3333, 0.2407], ["H", 0.3333, 1.0, 0.263], ["H", 0.1667, 0.1667, 0.263], ["H", 0.3333, 0.5, 0.263], ["H", 0.5, 0.8333, 0.263], ["H", 0.6667, 0.6667, 0.263], ["H", 0.6667, 0.1667, 0.263], ["H", 0.8333, 0.5, 0.263], ["H", 0.0, 0.8333, 0.263], ["H", 1.0, 0.3333, 0.263], ["O", 0.8333, 0.1637, 0.6538], ["Al", 0.1558, 0.1867, 0.948], ["Sc", 0.5429, 0.0168, 0.7356], ["N", 0.0619, 0.5687, 0.852], ["O", 0.8909, 0.8888, 0.9109], ["Sc", 0.3216, 0.8291, 0.6796], ["O", 0.342, 0.4767, 0.6986], ["Sc", 0.3405, 0.0127, 0.9434], ["O", 0.1718, 0.6308, 0.7752], ["O", 0.6637, 0.8147, 0.9597], ["O", 0.6363, 0.0092, 0.8198], ["N", 0.2123, 0.5358, 0.9123], ["O", 0.8771, 0.0665, 0.86], ["O", 0.4864, 0.4481, 0.8595], ["N", 0.223, 0.8386, 0.8165], ["O", 0.6941, 0.9501, 0.7533], ["N", 0.827, 0.6736, 0.9615], ["O", 0.1133, 0.3351, 0.8652], ["Al", 0.6629, 0.6476, 0.9456], ["O", 0.492, 0.4865, 0.6524], ["Sc", 0.8547, 0.0128, 0.9376], ["O", 0.9761, 0.9943, 0.6505], ["O", 0.8409, 0.9786, 0.7019], ["Sc", 0.2195, 0.6511, 0.8196], ["Sc", 0.7612, 0.6805, 0.7842], ["O", 0.041, 0.1708, 0.9167], ["Al", 0.9833, 0.6625, 0.6679], ["Sc", 0.8287, 0.8175, 0.6699], ["Al", 0.5009, 0.3434, 0.941], ["N", 0.9868, 0.4958, 0.6591], ["O", 0.4727, 0.2983, 0.7025], ["N", 0.8227, 0.6462, 0.6514], ["Sc", 0.3189, 0.2939, 0.6769], ["Sc", 0.7076, 0.3421, 0.7461], ["Al", 0.5376, 0.8603, 0.9448], ["O", 0.1488, 0.9464, 0.7495], ["Sc", 0.3401, 0.6861, 0.7487], ["Sc", 0.4937, 0.3083, 0.7948], ["O", 0.5044, 0.6436, 0.7448], ["N", 0.3278, 0.1909, 0.9549], ["N", 0.4901, 0.9798, 0.6557], ["Sc", 0.9998, 0.1593, 0.6759], ["O", 0.1736, 0.8369, 0.9603], ["N", 0.5209, 0.1618, 0.7608], ["N", 0.4962, 0.179, 0.8291], ["Al", 0.1865, 0.5218, 0.8722], ["O", 0.9928, 0.87, 0.863], ["O", 0.9541, 0.6144, 0.7515], ["Sc", 0.0984, 0.7771, 0.775], ["O", 0.4474, 0.8648, 0.7737], ["O", 0.3055, 0.9607, 0.9033], ["Sc", 0.8705, 0.1547, 0.7367], ["N", 0.1748, 0.3562, 0.9595], ["Sc", 0.0799, 0.0373, 0.7905], ["O", 0.1535, 0.1397, 0.7008], ["Al", 0.8373, 0.3379, 0.6835], ["O", 0.3997, 0.4249, 0.8066], ["O", 0.3584, 0.3219, 0.7543], ["Sc", 0.9922, 0.8313, 0.9417], ["O", 0.6725, 0.4657, 0.776], ["Sc", 0.0156, 0.9674, 0.7237], ["Sc", 0.3405, 0.1349, 0.7397], ["Al", 0.3203, 0.5165, 0.9433], ["O", 0.21, 0.6444, 0.7129], ["N", 0.3315, 0.5918, 0.8451], ["O", 0.6728, 0.3205, 0.6553], ["Sc", 0.9661, 0.2398, 0.8356], ["Sc", 0.492, 0.6513, 0.6746], ["O", 0.1534, 0.7979, 0.6545], ["Sc", 0.1587, 0.6765, 0.9311], ["O", 0.6576, 0.823, 0.6512], ["O", 0.6556, 0.9455, 0.9147], ["N", 0.6556, 0.3328, 0.9548], ["N", 0.957, 0.7997, 0.8003], ["Al", 0.2515, 0.3479, 0.7827], ["O", 0.8044, 0.7588, 0.7428], ["Al", 0.3836, 0.4691, 0.735], ["Sc", 0.831, 0.5126, 0.933], ["Sc", 0.0371, 0.7549, 0.8391], ["O", 0.8374, 0.1802, 0.9552], ["O", 0.8698, 0.3123, 0.7592], ["O", 0.1625, 0.3227, 0.6536], ["Sc", 0.8048, 0.7291, 0.8819], ["O", 0.2912, 0.1195, 0.7883], ["Sc", 0.5024, 0.1538, 0.678], ["Al", 0.6438, 0.1589, 0.8391], ["O", 0.8174, 0.2982, 0.8403], ["Al", 0.6142, 0.8961, 0.7895], ["O", 0.5303, 0.8302, 0.7056], ["O", 0.5136, 0.2814, 0.9027], ["Al", 0.8618, 0.6453, 0.7244], ["N", 0.5135, 0.0034, 0.9565], ["O", 0.9698, 0.7742, 0.6983], ["O", 0.357, 0.1698, 0.6515], ["Sc", 0.5159, 0.6181, 0.836], ["O", 0.6325, 0.7524, 0.8003], ["N", 0.7938, 0.4711, 0.7069], ["Sc", 0.6738, 0.9505, 0.8702], ["O", 0.3717, 0.6959, 0.9572], ["O", 0.3786, 0.9943, 0.71], ["Al", 0.6611, 0.7913, 0.7283], ["Al", 0.8815, 0.4423, 0.8665], ["O", 0.6587, 0.7639, 0.864], ["O", 0.7759, 0.5251, 0.8622], ["Sc", 0.2793, 0.3327, 0.8456], ["Sc", 0.153, 0.4838, 0.6806], ["O", 0.0122, 0.5155, 0.9573], ["Sc", 0.6597, 0.483, 0.6766], ["O", 0.2392, 0.1561, 0.8669], ["N", 0.0157, 0.0152, 0.9618], ["N", 0.4839, 0.5035, 0.9553], ["Sc", 0.6809, 0.1897, 0.9259], ["O", 0.2386, 0.4623, 0.7559], ["O", 0.5958, 0.0897, 0.8753], ["N", 0.1154, 0.2329, 0.8087], ["O", 0.9938, 0.0802, 0.7553], ["N", 0.6835, 0.5721, 0.9118], ["Sc", 0.0358, 0.0544, 0.8798], ["Sc", 0.0184, 0.3515, 0.9287], ["Sc", 0.397, 0.0131, 0.8002], ["Sc", 0.0384, 0.4849, 0.7436], ["N", 0.8532, 0.3626, 0.905], ["O", 0.0028, 0.6889, 0.9139], ["O", 0.3266, 0.6585, 0.6549], ["N", 0.6891, 0.1613, 0.7062], ["Sc", 0.399, 0.1136, 0.8738], ["Al", 0.609, 0.4446, 0.8824], ["O", 0.6621, 0.6721, 0.6971], ["Sc", 0.6676, 0.9982, 0.6758], ["N", 0.9923, 0.3217, 0.7051]]}, "definitions": "The barrier for holes is the channel's valence edge less the insulator's, and that for electrons is the insulator's conduction edge less the channel's. By our own rule, the glass's valence edge passes over one filled level for every 20 anions, which in oxides usually puts it 0.2 to 0.7 eV under the highest, and with nitrogen can put it further. Its conduction edge passes over up to as many empty levels that are spread over fewer than ten atoms.", "run_times": ["r²SCAN and HSE06 on the channel's crystal (4 atoms): 11 s on 16 vCPUs (Intel Xeon).", "melt, quench and vibrations of the glass with PET-MAD, 6 runs (115 atoms): 3,488 to 3,741 s each on 4 vCPUs (AMD EPYC).", "r²SCAN relaxation of the glass in the DFT code, 6 runs (115 atoms): 104 to 946 s each on 16 vCPUs (AMD EPYC, Intel Xeon).", "levels of the glass in the DFT code, once with HSE06 and twice with dielectric-dependent PBE0, 6 runs (115 atoms): 232 to 732 s each on 16 vCPUs (AMD EPYC, Intel Xeon).", "melt and quench of the insulator on the channel with PET-MAD, 10 runs (298 atoms): 1,463 to 2,697 s each on 16 vCPUs (AMD EPYC).", "r²SCAN relaxation of the stack in the DFT code, 10 runs (388 atoms): 318 to 894 s each on 16 vCPUs (AMD EPYC, Intel Xeon)."]}